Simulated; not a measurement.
{"material": "amorphous Si₁₈Se₈₂", "family": "selector and phase-change alloys", "design": {"base": "Se", "second": "Si", "second_percent": 18, "third": null, "third_percent": 0, "fourth": null, "fourth_percent": 0}, "nominal_atomic_percent": {"Se": 82.0, "Si": 18.0}, "method": "One cell of this glass, which learned potentials quenched from the melt and DFT then relaxed. One cell's values scatter about the glass's. The melts were cooled under a load, which was chosen to bring six trial glasses near their measured densities. So fast a quench leaves more disorder than a real glass has, and the composition may really crystallise or unmix. VASP then calculated the cells in r²SCAN+rVV10 at one k-point, without spin. A cell counts as relaxed if no force is over 0.15 eV/Å. A learned potential proposes how the ions follow a strain or a field, and directions in which it slides are pinned. That can leave one cell's modulus a fifth too high. The moduli are Voigt's averages, an upper bound. Neighbours are counted within 0.4 Å of the sum of their covalent radii but not across four-membered rings, and their means are over the atoms. The mean bond length averages each kind of bond's median. The formation energy is from the elements' crystals and molecules, whose runs had their own cutoff and k-meshes, with no correction. The electrons' responses are plain r²SCAN's. The spectrum is of independent electrons on a finer mesh, with the empty bands raised by HSE06's shift. Tauc's line is fitted where α is 100,000 to 400,000 per cm. The index is at 1550 nm, from that spectrum alone. The index leaves out the defects' absorption, below the Tauc gap or under 0.25 eV in r²SCAN. A nearly gapless cell's index can be a fifth from the others'.", "check_against_measurements": {"summary": "Against measurements on chalcogenide films and glasses, this method's mean error, and its root-mean-square error in a change, were: density 3% low and 4% (32 cases, and 1 with no value); Young's modulus 14% low and 20% (32 cases); index 7% high and 11% (18 cases); dielectric constant κ 4% high and 24% (8 cases, and 2 with no value); Tauc gap 22% low and 29% (27 cases). Over amorphous materials of all sorts, they were 1% high and 2% for 50 bond lengths, and 1% high and 13% for 53 coordination numbers. Between like materials the Tauc gap did no better than predicting no change. There were too few cases to judge dielectric constant κ. No formation energy or thermal conductivity was compared.", "properties": {"density": {"bar": "met", "least_change_taken_as_resolved": "10%"}, "Young's modulus": {"bar": "missed, with an error in a change of 20%, against a bar of 13% and 44% for predicting no change", "least_change_taken_as_resolved": "22%"}, "refractive index": {"bar": "missed, with an error in a change of 11%, against a bar of 3.5% and 22% for predicting no change", "least_change_taken_as_resolved": "13%"}, "mean bond length": {"bar": "missed, with an error in a change of 2.7% among films, against a bar of 2% and 22% for predicting no change", "least_change_taken_as_resolved": "4%"}, "mean coordination number": {"bar": "missed, with an error in a change of 13% (15% among films), against a bar of 10% and 69% for predicting no change", "least_change_taken_as_resolved": "17%"}}, "failed": {"Tauc gap, between like materials": "an error in a change of 29%, against a bar of 9% and 24% for predicting no change"}}, "atoms_in_the_cell": {"Se": 82, "Si": 18}, "density_g_per_cm3": 3.729, "youngs_modulus_gpa": 11.632, "mean_coordination": 2.36, "mean_bond_length_angstrom": 2.318, "formation_energy_ev_per_atom": -0.172, "static_dielectric_constant": 6.813, "refractive_index": 2.332, "tauc_gap_ev": 1.571, "bulk_modulus_gpa": 10.662, "shear_modulus_gpa": 4.412, "electronic_dielectric_constant": 5.497, "hse06_gap_between_levels_at_gamma_ev": 2.195, "failures": [], "structure_from_the_learned_potential": {"cubic_cell_side_angstrom": 14.664, "positions_angstrom": {"Se": [[6.626, 7.89, 0.859], [4.65, 1.514, 5.061], [11.177, 1.8, 11.446], [4.165, 7.429, 12.982], [2.312, 9.359, 3.675], [1.445, 7.12, 1.059], [0.187, 0.555, 8.689], [12.156, 5.714, 12.21], [11.76, 12.137, 14.038], [3.692, 12.269, 5.692], [0.354, 13.757, 14.244], [9.689, 5.29, 9.407], [12.648, 10.552, 10.323], [5.488, 5.381, 3.828], [9.487, 10.954, 4.798], [4.948, 7.456, 6.184], [12.283, 12.931, 7.352], [6.105, 4.132, 1.836], [0.5, 4.214, 5.828], [7.888, 0.774, 1.922], [11.529, 2.916, 0.856], [10.978, 10.101, 3.089], [9.273, 5.64, 0.381], [8.471, 2.129, 7.346], [9.038, 8.77, 9.483], [12.039, 2.114, 6.915], [7.145, 13.654, 5.474], [2.322, 3.736, 1.857], [13.183, 4.266, 9.048], [11.104, 14.652, 9.941], [14.428, 5.6, 0.407], [3.391, 9.605, 9.735], [14.519, 10.221, 0.839], [11.208, 8.923, 6.827], [0.381, 10.651, 7.456], [10.554, 3.35, 2.951], [1.348, 7.188, 8.281], [11.089, 5.304, 5.878], [8.025, 2.793, 5.063], [5.043, 6.349, 8.293], [4.501, 2.559, 8.671], [12.963, 13.094, 2.716], [8.888, 13.01, 12.561], [8.408, 13.108, 1.875], [2.239, 8.376, 13.878], [6.413, 10.3, 11.535], [4.631, 1.339, 14.025], [7.308, 6.688, 11.969], [9.52, 9.08, 13.319], [10.45, 14.576, 4.601], [14.084, 2.199, 5.599], [13.716, 2.105, 1.352], [3.376, 5.998, 11.257], [2.788, 12.359, 1.941], [11.316, 14.371, 0.143], [3.28, 4.043, 14.432], [13.999, 7.606, 4.908], [10.544, 7.787, 3.3], [2.224, 2.131, 11.33], [1.381, 3.515, 12.996], [7.034, 8.483, 6.124], [13.367, 1.818, 12.3], [4.595, 3.382, 6.466], [9.511, 11.115, 9.512], [0.156, 13.389, 10.197], [14.387, 11.827, 4.179], [2.404, 1.333, 2.097], [7.708, 1.933, 12.276], [6.594, 13.683, 10.034], [5.885, 10.65, 3.45], [7.751, 6.211, 3.991], [2.386, 3.45, 9.342], [14.507, 5.536, 3.939], [2.425, 1.032, 4.393], [12.44, 7.672, 8.509], [5.339, 2.248, 11.974], [12.884, 7.042, 13.926], [6.683, 10.513, 7.227], [13.886, 5.985, 10.52], [0.11, 9.762, 11.074], [5.591, 13.814, 13.733], [7.91, 4.188, 8.258]], "Si": [[13.602, 12.286, 0.659], [8.211, 7.341, 13.971], [3.339, 7.349, 9.407], [12.622, 0.36, 8.274], [1.207, 9.329, 9.103], [7.145, 14.406, 12.168], [11.745, 7.407, 5.24], [1.096, 10.952, 2.61], [13.358, 0.648, 14.295], [13.716, 11.917, 8.831], [8.853, 13.017, 4.098], [5.894, 11.735, 5.458], [11.549, 5.62, 8.088], [9.275, 1.56, 3.588], [8.098, 8.774, 11.533], [7.469, 5.959, 1.734], [7.825, 11.952, 10.843], [3.699, 11.194, 3.681]]}}, "structure_relaxed_by_dft": {"cubic_cell_side_angstrom": 14.595, "positions_angstrom": {"Se": [[6.735, 7.86, 0.897], [4.274, 1.143, 5.29], [10.966, 1.779, 11.469], [4.248, 7.382, 12.949], [2.395, 9.236, 3.615], [1.483, 7.107, 1.091], [0.264, 0.59, 8.514], [12.072, 5.76, 12.234], [11.537, 12.047, 14.19], [3.748, 12.088, 5.689], [0.206, 13.653, 14.103], [9.626, 5.239, 9.19], [12.615, 10.61, 10.361], [5.392, 5.09, 3.625], [9.506, 10.91, 4.722], [4.914, 7.19, 6.05], [12.253, 12.904, 7.353], [6.103, 4.03, 1.557], [0.483, 4.293, 5.966], [7.881, 0.878, 1.812], [11.558, 3.018, 0.946], [11.002, 10.063, 3.03], [9.319, 5.558, 0.338], [8.314, 2.33, 7.194], [9.069, 8.781, 9.403], [11.927, 2.163, 6.93], [7.174, 13.459, 5.6], [2.361, 3.707, 1.934], [13.134, 4.283, 9.141], [11.163, 14.566, 9.974], [14.304, 5.659, 0.504], [3.394, 9.545, 9.796], [14.456, 10.139, 0.814], [11.248, 8.911, 6.743], [0.431, 10.626, 7.482], [10.521, 3.413, 3.019], [1.35, 7.146, 8.292], [11.228, 5.294, 5.814], [7.572, 2.334, 4.977], [5.038, 6.281, 8.247], [4.509, 2.559, 8.683], [13.006, 13.005, 2.825], [8.874, 13.05, 12.435], [8.205, 13.107, 1.893], [2.285, 8.302, 13.817], [6.444, 10.282, 11.473], [4.425, 1.285, 13.934], [7.364, 6.675, 11.896], [9.564, 9.072, 13.253], [10.433, 14.536, 4.493], [14.001, 2.284, 5.65], [13.681, 2.036, 1.463], [3.511, 5.936, 11.221], [2.825, 12.268, 1.925], [11.14, 14.289, 0.298], [3.224, 4.018, 14.397], [14.027, 7.633, 4.725], [10.492, 7.778, 3.248], [1.793, 2.289, 11.194], [1.282, 3.776, 12.924], [7.014, 8.21, 5.901], [13.057, 2.051, 12.488], [4.482, 3.202, 6.438], [9.487, 11.123, 9.39], [0.26, 13.447, 10.121], [14.407, 11.646, 4.198], [2.391, 1.279, 2.089], [7.483, 2.002, 12.208], [6.51, 13.651, 9.936], [5.949, 10.548, 3.392], [7.675, 5.817, 3.942], [2.406, 3.552, 9.293], [14.532, 5.476, 3.955], [2.117, 0.959, 4.368], [12.494, 7.723, 8.439], [5.133, 2.312, 11.95], [12.763, 7.105, 13.952], [6.731, 10.186, 7.145], [13.824, 6.041, 10.56], [0.131, 9.756, 11.096], [5.469, 13.717, 13.601], [8.025, 4.671, 7.609]], "Si": [[13.49, 12.195, 0.723], [8.282, 7.309, 13.903], [3.359, 7.306, 9.376], [12.598, 0.424, 8.251], [1.219, 9.292, 9.13], [7.04, 14.362, 12.076], [11.781, 7.41, 5.131], [1.153, 10.829, 2.573], [13.172, 0.638, 14.323], [13.706, 11.927, 8.841], [8.815, 12.976, 4.078], [5.956, 11.526, 5.457], [11.607, 5.658, 8.04], [9.222, 1.596, 3.548], [8.144, 8.767, 11.461], [7.486, 5.843, 1.662], [7.807, 11.953, 10.737], [3.766, 11.083, 3.643]]}}, "run_times": ["melt and quench on a learned NEP in LAMMPS, and an anneal on PET-MAD-S 1.6, 6 runs (100 atoms): 1,277 to 1,557 s each on 4 vCPUs (AMD EPYC).", "r²SCAN+rVV10 relaxation in VASP, 6 runs (100 atoms): 349 to 2,052 s each on 16 vCPUs (AMD EPYC, Intel Xeon).", "r²SCAN response to a field in VASP, 4 runs (100 atoms): 1,764 to 2,691 s each on 16 vCPUs (AMD EPYC).", "r²SCAN+rVV10 force constants in VASP, 4 runs (100 atoms): 453 to 667 s each on 16 vCPUs (AMD EPYC, Intel Xeon).", "r²SCAN+rVV10 elastic constants in VASP, 6 runs (100 atoms): 716 to 1,520 s each on 16 vCPUs (AMD EPYC).", "HSE06 levels in VASP, 4 runs (100 atoms): 195 to 295 s each on 16 vCPUs (AMD EPYC).", "r²SCAN optical spectrum in VASP, 4 runs (100 atoms): 417 to 703 s each on 16 vCPUs (AMD EPYC)."]}